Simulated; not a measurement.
{"formula": "Sr7Mg", "space_group": "Fm-3m", "property": "magnetic ground state among collinear orders", "method": {"name": "r²SCAN", "program": "dft", "known_error": "On metals with no moment on V to Ni or in an f shell in our tests, it told rightly whether a magnet has a net moment or is an antiferromagnet in 4 of 7, gave moments to 7 of 18 that have no magnetic order, and made weak magnets' moments several times too large. Its competing phases and elements may have used any of our builds. Put on one zero, their energies agreed within 0.13 meV per atom in nine of ten, but about one magnetic run in fifty ended in another state."}, "notes": ["The moments are spins alone, and a site's is that within a sphere whose radius is about 0.4 of its atom's shortest bond.", "A label such as Sr1 counts that element's sites, in the structure's order."], "caution": "Some of these results are doubtful; see the notes after them.", "structure": {"cell": {"a": 11.85}, "sites": [["Sr", "4a", 0, 0, 0], ["Sr", "24d", 0, 0.25, 0.25], ["Mg", "4b", 0.5, 0.5, 0.5]], "relaxed_in": "r²SCAN", "starting_structure": "a calculated one from the Alexandria database"}, "values": {"magnetic_order": "antiferromagnetic", "kind_of_order_is_decided_in_this_method": true, "net_moment_μB_per_formula_unit": 0.0}, "ground_state": {"method": "r²SCAN", "program": "dft", "energy_above_hull_meV_per_atom": 64}, "notes_on_the_results": {"notes": ["By their coarse meshes of k-points, the list's energies can be several meV off.", "Spins are opposed in all of the Mg–Sr2 pairs at 4.19 Å and in none of the Sr2–Sr2 pairs at 4.19 Å. Only some starts reach its moments, and DFT often gives such a metal moments that the real one lacks, so this one's may not be real.", "This is the lowest state found from nine collinear starts. The list's distances and energies, per magnetic atom, are from rougher runs with fewer k-points, on the structure to which parallel spins first relaxed. With the two compared states relaxed and with the full k-points, this state lies 26 meV per magnetic atom below parallel spins. Most of the moment lies outside the spheres of the atoms that count as magnetic, so these energies aren't couplings between those atoms' spins. The atoms that count as magnetic here are 21% of the Sr and half of the Mg.", "Parallel spins gain 44 meV per magnetic atom by a distortion that changes the crystal's symmetry, to which an opposed order led, and the comparison allows for that.", "In its magnetic order, a distortion strains the crystal by up to 0.6% and shifts atoms by up to 0.02 Å, which is averaged out in the structure that is given.", "The list is from before parallel spins gained 44 meV per magnetic atom, so its differences hold much of that gain, and aren't couplings of the spins."]}}